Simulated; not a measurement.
{"formula": "Ni4Ge3Si", "space_group": "P2_1/m", "property": "core-level shift in X-ray photoemission", "of": {"line": "Si 2p", "reference": "silicon, in space group 227"}, "method": {"name": "r²SCAN without spin–orbit coupling, with a core electron lifted to the Fermi level on one atom in a supercell of 64 atoms, and the valence electrons relaxed (ΔSCF). Our own script subtracts the reference crystal's result", "program": "VASP 6.6.1, with our DFT code and pydefect 0.10.1 for a charged supercell's images", "known_error": "In our tests on 43 lines of metals it missed the measured shifts by 0.3 eV on average, and Pd's and Pt's in intermetallics were about 0.6 too high."}, "notes": ["The reference is counted from its valence band's top, so the shift is higher than it would be from its Fermi level, by up to its gap. The reference's hole is corrected for its periodic images, and that is subtracted with it.", "A positive shift is a higher binding energy than the reference's. The initial-state part is from the level's depth in the ground state, and the screening part is positive where the hole is screened less well than in the reference. Satellites, vibrations and surfaces are left out.", "The level's depth is from the crystal's own cell, and the screening part from two runs of the supercell with the same settings, with the hole and without. There the hole's atom is a species of its own, and the others may have softer PAW files.", "The reference was calculated at its measured structure."], "values": {"binding_energy_from_the_fermi_level_eV": 99.22, "binding_energy_shift_eV": 0.43, "initial_state_part_eV": 0.83, "screening_part_eV": -0.4, "counted_from": "the Fermi level", "reference_counted_from": "the valence band's top"}, "structure": {"cell": {"a": 5.28, "b": 3.406, "c": 11.514, "beta": 90.03}, "sites": [["Ni", "2e", 0.001, 0.25, 0.0984], ["Ni", "2e", 0.482, 0.25, 0.1567], ["Ni", "2e", 0.502, 0.25, 0.6577], ["Ni", "2e", 0.9933, 0.25, 0.5986], ["Ge", "2e", 0.3103, 0.25, 0.4579], ["Ge", "2e", 0.3122, 0.25, 0.9554], ["Ge", "2e", 0.8114, 0.25, 0.2903], ["Si", "2e", 0.8144, 0.25, 0.7921]], "relaxed_in": "r²SCAN", "starting_structure": "an ordered model of a disordered alloy, made by putting other elements into a structure from the Materials Project or the Crystallography Open Database and relaxing it with the learned potential PET-OMat"}, "ground_state": {"method": "r²SCAN", "program": "our DFT code", "energy_above_hull_meV_per_atom": 21, "magnetic_order": "none"}, "run_times": {"this_property": ["Our DFT code, r²SCAN DFPT permittivity and Born charges with their ground state (2 atoms, 9×9×9 k-mesh, further k-points of its own for the field's response): 3 s on 4 vCPUs (AMD EPYC).", "pydefect, image-charge correction: 2 s on 4 vCPUs (AMD EPYC).", "Its runs, timed or not, include those on its reference."]}}